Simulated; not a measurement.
{"formula": "RbThBS4", "space_group": "P2_1/m", "property": "Bader charges", "method": {"name": "r²SCAN, with Bader's analysis of the density", "program": "our DFT code", "known_error": "In our tests on over 100 crystals, our DFT code's and VASP's mean charges of an element differed by 0.01 e in the median, and by about 0.3 e at most, in perchlorates, where our DFT code's match a calculation with all the electrons."}, "notes": ["A Bader charge is not an oxidation state: in a salt it's usually smaller, and in an alloy it also counts how the atoms share the space.", "Our own script averages the atoms' charges, and gives any maximum of the density on a bond between two like atoms of a non-metal or metalloid to those atoms.", "The values leave out spin–orbit coupling.", "The remaining notes are on the crystal's structure and ground state.", "The gap in r²SCAN is typically 20 to 30% too narrow, by our tests."], "structure": {"cell": {"a": 6.159, "b": 6.425, "c": 9.112, "beta": 109.33}, "sites": [["Rb", "2e", 0.2228, 0.25, 0.4353], ["Th", "2e", 0.2609, 0.25, 0.9484], ["B", "2e", 0.6969, 0.25, 0.825], ["S", "2e", 0.8784, 0.25, 0.0491], ["S", "2e", 0.8769, 0.25, 0.688], ["S", "4f", 0.5018, 0.5074, 0.2119]], "relaxed_in": "r²SCAN", "starting_structure": "a calculated one from the Alexandria database"}, "values": {"mean_charges_e": {"Rb": 0.85, "Th": 2.39, "B": 1.56, "S": -1.2}, "mean_basin_volumes_Å3": {"Rb": 28.7, "Th": 20.3, "B": 3.9, "S": 29.3}}, "ground_state": {"method": "r²SCAN", "program": "our DFT code", "energy_above_hull_meV_per_atom": 15, "magnetic_order": "none"}, "run_times": {"this_property": ["Our DFT code, r²SCAN single point with Bader charges (14 atoms, 120 k-points): 12 s on 16 vCPUs (Intel Xeon)."]}}